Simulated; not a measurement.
{"formula": "K2LiScBr6", "space_group": "Fm-3m", "property": "Bader charges", "method": {"name": "r²SCAN+rVV10, with Bader's analysis of the density", "program": "our DFT code", "known_error": "In our tests on over 100 crystals, our DFT code's and VASP's mean charges of an element differed by 0.01 e in the median, and by about 0.3 e at most, in perchlorates, where our DFT code's match a calculation with all the electrons."}, "notes": ["A Bader charge is not an oxidation state: in a salt it's usually smaller, and in an alloy it also counts how the atoms share the space.", "Our own script averages the atoms' charges, and gives any maximum of the density on a bond between two like atoms of a non-metal or metalloid to those atoms.", "The remaining notes are on the crystal's structure and ground state.", "The gap of a halide in r²SCAN+rVV10 is typically 25 to 35% too narrow, by our tests."], "values": {"mean_charges_e": {"K": 0.89, "Li": 0.91, "Sc": 1.92, "Br": -0.77}, "mean_basin_volumes_Å3": {"K": 24.1, "Li": 3.7, "Sc": 10.1, "Br": 38.6}}, "structure": {"cell": {"a": 10.553}, "sites": [["K", "8c", 0.25, 0.25, 0.25], ["Li", "4a", 0, 0, 0], ["Sc", "4b", 0.5, 0.5, 0.5], ["Br", "24e", 0.2514, 0, 0]], "relaxed_in": "r²SCAN+rVV10", "starting_structure": "a calculated one from the Alexandria database"}, "ground_state": {"method": "r²SCAN+rVV10", "program": "our DFT code", "energy_above_hull_meV_per_atom": 28, "magnetic_order": "none"}, "notes_on_the_results": {"notes": ["The remaining notes are on the crystal's structure and ground state.", "The crystal lies 28 meV per atom above another structure of this formula, one from OQMD in space group P2_1/c."]}, "run_times": {"this_property": ["Our DFT code, r²SCAN+rVV10 single point with Bader charges (10 atoms, 5×5×5 k-mesh): 19 s on 4 vCPUs (Intel Xeon)."]}}